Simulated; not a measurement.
{"subject": "A step of wet etching: the Ge–Si bond of GeH(GeH₃)₂–SiH₃, attacked in water by HF₂⁻, with 3 further water molecules", "context": "The cluster is a free molecule that stands for one site of SiGe, with no lattice to hold it. The etchant is met in buffered and dilute HF. Clusters and etchants are crossed systematically, so this needn't be a workable etch, and one step's rate isn't a film's etch rate.", "cluster_smiles": "[GeH3][GeH:1]([GeH3])[SiH3:2]", "etchant_smiles": "[F-:3].F", "numbered_atoms": "1 is the centre, 2 leaves it, and 3 or an atom like it attacks. Protons on N, O, S and halogens are free to move, so the names are of the starting forms.", "total_charge": -1, "method": {"search": "A learned potential (OrbMol-v2), with a correction for the solvent that we fitted to DFT, searched at random for the complexes, intermediates and saddles, with protons passing directly or by way of the other molecules. It kept only paths on which the named etchant breaks the named bond, though a water may bind the centre too, and which leave the cluster's other bonds whole. So an attack by another of the molecules, on another bond or on a capping group may be faster. Most of that search ran on a quicker network that we taught to copy the potential, which then refined the lowest. All structures are closed shells, so no path by way of radicals, or of the solid's own electrons and holes, was searched.", "structures_and_vibrations": "B3LYP-D4 in PySCF, in a C-PCM continuum of water with SMD's radii (but at least 2 Å for metals), then converged the lowest candidates, followed each saddle downhill to both its ends by relaxations in short steps, and gave the vibrations, by differences of its forces. Its basis is def2-SVP on H to F, and def2-TZVP on heavier atoms without the main groups' f functions, with diffuse functions on N, chalcogens and halogens. Every structure, vibration and energy here is from DFT or beyond. ", "energies": "Final energies are single points by PySCF, in the def2-TZVPD basis with density fitting, in SMD's continuum of water at 25 °C, with SMD18's radii for Br and I and at least 2 Å for each metal. Elements past Kr have def2's scalar-relativistic core potentials, and there is no other relativity, no spin–orbit coupling and no counterpoise correction. The second continuum is C-PCM, with 1.2 times the van der Waals radii (1.32 Å for H, and at least 2.4 Å for metals) and no surface tensions. The values in a vacuum are on the same structures. There most ions with two or more negative charges don't bind their last electrons, which only the basis holds in. CCSD(T) is a composite estimate of its basis limit in a vacuum, with ωB97M-V's solvation energy added: Hartree–Fock in quadruple zeta, MP2's correlation extrapolated from triple and quadruple zeta (both by PySCF), and Psi4's DLPNO-CCSD(T) less its local MP2 in triple zeta, with its normal cut-offs, but for a tight one on pairs and looser ones on triples. The bases are jun-cc-pV(n+d)Z for H, B to F and Al to Cl, cc-pwCVnZ for the d block, and aug-cc-pwCVnZ less its highest diffuse shell for the heavier p block, with core potentials from Cu on. The d block's outer cores and the heavier p block's d shells are correlated, and other cores are frozen. On 14 small reactions of ours, the local approximation was 0.014 eV (0.6% of their mean size) from canonical CCSD(T) on average, and at most 0.04 eV (3%), and bound every complex a little too weakly.", "charges_and_bond_orders": "Charges, Wiberg's bond orders (both in intrinsic atomic orbitals) and frontier levels are ωB97M-V's in SMD. Atoms are numbered by their lines in that point's own structure, and angles are in degrees.", "free_energies": "A free energy adds to each method's energy the zero-point and thermal terms of a rigid rotor and harmonic oscillator, with Grimme's free-rotor entropy for soft modes, at 1 mol/L. Each state is the lowest arrangement that was found for it, with no symmetry number or entropy of conformers, so values are for one bond. Changes of conformer and of hydrogen bonds, the moves of protons away from an intermediate's centre or within the reactants' and products' complexes, and a metal's uptake of water are all taken to be fast.", "barriers_and_rates": "The barrier is the largest rise in free energy along the path, from the separate reactants, their complex, or any intermediate that is reached before that rise's top. B3LYP-D4, with estimated thermal terms, judges which minima off the path are so reached. But where such a minimum seemed deep enough to raise the barrier, and its way in lay within about 30 kJ/mol of that top, ωB97M-V at 25 °C settles it for all methods. Every method's barrier is along the path that is lowest by ωB97M-V, which needn't be its own lowest. Rates are Eyring's, with no tunnelling or recrossing. The continuum is that of pure water at 25 °C at every temperature, which is a rough stand-in for a hot or concentrated bath, and its own entropy is counted in the energy. Bringing molecules together costs a gas's entropy here, so a barrier from the separate reactants probably grows too fast with temperature, by roughly 15 kJ/mol in 100 K, and these rates give no reliable activation energy."}, "known_errors": "These calculations missed their check against measurements, in every method. On 31 measured rates of molecules in water, ωB97M-V's barriers are 13 kJ/mol (17%) off on average, which is over a hundredfold in rate. It orders 49 of 53 clearly different pairs of molecules' rates rightly, but its differences are about as far off as the measured ones are large. Against 19 etch rates of Si, Ge and their compounds, each taken as one site's barrier, it's 27 kJ/mol (30%) off, and orders only 16 of 21 clear pairs rightly, so it doesn't predict selectivities. Its 22 activation energies are 30 kJ/mol (51%) too low on average. No molecule tested an oxidation, fluoride's attack on Si, or any bond of Si or Ge but Si–O, and nothing tested HfO₂, ZrO₂, a low-k film or any III–V compound but AlN. For bonds of Ge, ωB97M-V rightly makes SiGe slower than Si in TMAH, but with a barrier 40 kJ/mol (46%) too high. That of Ge in H₂O₂ is 57 (83%) too high, which wrongly makes it slower than Si there, though it really etches far faster. In our own tests, three new searches in place of the one, with an earlier and less thorough way of following them up, moved 102 barriers by 4 kJ/mol (6%) on average, 13 of them by over 10, and by at most 26. Converging and vibrating the structures again in a triple-zeta basis on every atom moved 21 smaller cases' barriers by 1.2 kJ/mol (1.4%) on average, and by at most 4. The forces leave out the grid's response. Adding it, on a finer grid, moved 34 structures' free energies by 0.3 kJ/mol on average (0.4% of a typical barrier), and by at most 3.", "separate_reactants": {"about": "The zero of every level is the cluster alone at 1 mol/L, and the etchant together with its waters at 1 mol/L, each in the continuum. The etchant's waters are arranged as in a further search, for forms with fewer hydrogen bonds, whose softer vibrations lower the free energy. ", "cluster": {"centre": "Ge2", "centre's_charge": -0.03, "centre's_neighbours": [{"atoms": "Ge2–Si1", "group": "SiH₃, which leaves", "length_ang": 2.389, "bond_order": 1.0, "charge": 0.44}, {"atoms": "Ge2–Ge3", "group": "GeH₃", "length_ang": 2.439, "bond_order": 0.99, "charge": 0.28, "angle_from_the_leaving_atom": 110}, {"atoms": "Ge2–Ge4", "group": "GeH₃", "length_ang": 2.439, "bond_order": 0.99, "charge": 0.28, "angle_from_the_leaving_atom": 111}, {"atoms": "Ge2–H8", "group": "H", "length_ang": 1.548, "bond_order": 0.96, "charge": -0.06, "angle_from_the_leaving_atom": 109}], "highest_filled_eV": -9.323, "lowest_empty_eV": 1.135}, "etchant_with_its_waters": {"molecules": "HF₂⁻ + 3 H₂O", "highest_filled_eV": -11.33, "imaginary_modes_counted_as_real_per_cm": ["52i"]}}, "mechanism": "direct: no adduct of the new group was found to lie on the path", "lowest_path_found": [{"point": "the reactants' complex", "molecules": "Ge₃SiH₁₀ + HF₂⁻ + 3 H₂O", "free_energy_at_25_C_kJ_per_mol": {"ωB97M-V": 41.3, "PBE0-D3(BJ)": 38.1, "r²SCAN-D4": 37.8, "LC-ωPBE-D3(BJ)": 40.9, "ωB97M-V in C-PCM": 51.1}, "energy_without_thermal_terms_by_ωB97M-V_kJ_per_mol": -27.3, "centre": "Ge2", "centre's_charge": -0.04, "centre's_neighbours": [{"atoms": "Ge2–Si4", "group": "SiH₃, which leaves", "length_ang": 2.391, "bond_order": 0.99, "charge": 0.44}, {"atoms": "Ge2–Ge1", "group": "GeH₃", "length_ang": 2.438, "bond_order": 0.99, "charge": 0.28, "angle_from_the_leaving_atom": 111}, {"atoms": "Ge2–Ge3", "group": "GeH₃", "length_ang": 2.44, "bond_order": 0.99, "charge": 0.28, "angle_from_the_leaving_atom": 113}, {"atoms": "Ge2–H13", "group": "H", "length_ang": 1.549, "bond_order": 0.96, "charge": -0.06, "angle_from_the_leaving_atom": 108}]}, {"point": "held point 1", "what": "No lower saddle was found for this part, in which Ge2–F5 forms and Ge2–Si4 breaks. In its place this is the structure relaxed with Ge2–Si4 held apart, from which DFT falls to the bonded side when it's let go.", "force_left_on_that_bond_eV_per_ang": 0.1, "free_energy_at_25_C_kJ_per_mol": {"ωB97M-V": 185.3, "PBE0-D3(BJ)": 190.2, "r²SCAN-D4": 182.7, "LC-ωPBE-D3(BJ)": 204.6, "ωB97M-V in C-PCM": 185.4}, "energy_without_thermal_terms_by_ωB97M-V_kJ_per_mol": 125.4, "centre": "Ge2", "centre's_charge": 0.61, "centre's_neighbours": [{"atoms": "Ge2–Si4", "group": "SiH₃, which leaves", "length_ang": 3.907, "bond_order": 0.04, "charge": -0.29}, {"atoms": "Ge2–Ge1", "group": "GeH₃", "length_ang": 2.442, "bond_order": 0.97, "charge": 0.27, "angle_from_the_leaving_atom": 90}, {"atoms": "Ge2–Ge3", "group": "GeH₃", "length_ang": 2.443, "bond_order": 0.97, "charge": 0.28, "angle_from_the_leaving_atom": 89}, {"atoms": "Ge2–F5", "group": "F", "length_ang": 1.842, "bond_order": 0.56, "charge": -0.62, "hydrogen_bonds_accepted": 0, "angle_from_the_leaving_atom": 157}, {"atoms": "Ge2–H13", "group": "H", "length_ang": 1.545, "bond_order": 0.93, "charge": -0.09, "angle_from_the_leaving_atom": 56}]}, {"point": "intermediate 1", "what": "an intermediate with the bond broken and a new group on the centre", "molecules": "Ge₃H₇F + SiH₃⁻ + HF + 3 H₂O", "free_energy_at_25_C_kJ_per_mol": {"ωB97M-V": 183.6, "PBE0-D3(BJ)": 188.7, "r²SCAN-D4": 187.1, "LC-ωPBE-D3(BJ)": 202.9, "ωB97M-V in C-PCM": 183.1}, "energy_without_thermal_terms_by_ωB97M-V_kJ_per_mol": 117.7, "centre": "Ge2", "centre's_charge": 0.54, "centre's_neighbours": [{"atoms": "Ge2–Si4", "group": "SiH₃, which leaves", "length_ang": 3.624, "bond_order": 0.06, "charge": -0.26}, {"atoms": "Ge2–Ge1", "group": "GeH₃", "length_ang": 2.444, "bond_order": 0.97, "charge": 0.28, "angle_from_the_leaving_atom": 75}, {"atoms": "Ge2–Ge3", "group": "GeH₃", "length_ang": 2.443, "bond_order": 0.97, "charge": 0.28, "angle_from_the_leaving_atom": 77}, {"atoms": "Ge2–F5", "group": "F", "length_ang": 1.892, "bond_order": 0.48, "charge": -0.61, "hydrogen_bonds_accepted": 1, "angle_from_the_leaving_atom": 166}, {"atoms": "Ge2–H13", "group": "H", "length_ang": 1.544, "bond_order": 0.94, "charge": -0.07, "angle_from_the_leaving_atom": 95}]}, {"point": "saddle 1", "what": "Between the two ends of its descents, Ge2–O8 forms, H20 moves from F6 to O8 and H23 moves from O8 to Si4.", "unstable_mode_per_cm": "513i", "that_mode_mostly_changes": ["Si4–H23", "F6–H20", "O8–H23", "O8–H20"], "free_energy_at_25_C_kJ_per_mol": {"ωB97M-V": 187.8, "PBE0-D3(BJ)": 189.4, "r²SCAN-D4": 178.4, "LC-ωPBE-D3(BJ)": 203.1, "ωB97M-V in C-PCM": 186.3}, "energy_without_thermal_terms_by_ωB97M-V_kJ_per_mol": 133.5, "centre": "Ge2", "centre's_charge": 0.61, "centre's_neighbours": [{"atoms": "Ge2–Si4", "group": "SiH₃, which leaves", "length_ang": 4.652, "bond_order": 0, "charge": -0.16}, {"atoms": "Ge2–Ge1", "group": "GeH₃", "length_ang": 2.442, "bond_order": 0.97, "charge": 0.27, "angle_from_the_leaving_atom": 121}, {"atoms": "Ge2–Ge3", "group": "GeH₃", "length_ang": 2.442, "bond_order": 0.97, "charge": 0.27, "angle_from_the_leaving_atom": 61}, {"atoms": "Ge2–F5", "group": "F", "length_ang": 1.858, "bond_order": 0.52, "charge": -0.64, "hydrogen_bonds_accepted": 0, "angle_from_the_leaving_atom": 138}, {"atoms": "Ge2–O8", "group": "OH₃", "length_ang": 2.723, "bond_order": 0.1, "charge": -0.64, "hydrogen_bonds_accepted": 0, "angle_from_the_leaving_atom": 40}, {"atoms": "Ge2–H13", "group": "H", "length_ang": 1.54, "bond_order": 0.94, "charge": -0.09, "angle_from_the_leaving_atom": 65}], "other_changing_bonds": [{"atoms": "Si4–H23", "length_ang": 2.014, "bond_order": 0.38}, {"atoms": "F6–H20", "length_ang": 1.22, "bond_order": 0.34}, {"atoms": "O8–H20", "length_ang": 1.14, "bond_order": 0.49}, {"atoms": "O8–H23", "length_ang": 1.111, "bond_order": 0.53}]}, {"point": "the products' complex", "molecules": "Ge₃H₇F₂⁻ + SiH₄ + 3 H₂O", "free_energy_at_25_C_kJ_per_mol": {"ωB97M-V": 35.1, "PBE0-D3(BJ)": 61.4, "r²SCAN-D4": 44.0, "LC-ωPBE-D3(BJ)": 51.2, "ωB97M-V in C-PCM": 37.0}, "energy_without_thermal_terms_by_ωB97M-V_kJ_per_mol": -28.9, "centre": "Ge2", "centre's_charge": 0.64, "centre's_neighbours": [{"atoms": "Ge2–Si4", "group": "SiH₄, which leaves", "length_ang": 4.631, "bond_order": 0, "charge": 0.57}, {"atoms": "Ge2–Ge1", "group": "GeH₃", "length_ang": 2.434, "bond_order": 0.96, "charge": 0.26}, {"atoms": "Ge2–Ge3", "group": "GeH₃", "length_ang": 2.436, "bond_order": 0.96, "charge": 0.25}, {"atoms": "Ge2–F5", "group": "F", "length_ang": 1.919, "bond_order": 0.44, "charge": -0.69, "hydrogen_bonds_accepted": 0}, {"atoms": "Ge2–F6", "group": "F", "length_ang": 2.203, "bond_order": 0.23, "charge": -0.65, "hydrogen_bonds_accepted": 2}, {"atoms": "Ge2–H13", "group": "H", "length_ang": 1.542, "bond_order": 0.93, "charge": -0.1}]}], "barrier": {"at_25_C_kJ_per_mol": {"ωB97M-V": 187.8, "PBE0-D3(BJ)": 190.2, "r²SCAN-D4": 187.1, "LC-ωPBE-D3(BJ)": 204.6, "ωB97M-V in C-PCM": 186.3}, "range_over_the_methods_kJ_per_mol": 18.3, "that_range_as_percent_of_ωB97M-V's_barrier": 10, "by_ωB97M-V_it_runs": "from the separate reactants to saddle 1", "its_parts_by_ωB97M-V_kJ_per_mol": {"energy_in_a_vacuum": 97.0, "the_continuum": 36.5, "zero_point_energy": -6.9, "thermal_enthalpy": -3.7, "minus_T_times_entropy": 64.9}, "the_same_rise_by_the_structures'_B3LYP-D4_kJ_per_mol": 191.6}, "rates": [{"celsius": 25, "barrier_by_ωB97M-V_kJ_per_mol": 187.8, "log10_of_the_rate_per_second_with_1_mol_per_L_of_etchant": {"ωB97M-V": -20.1, "PBE0-D3(BJ)": -20.5, "r²SCAN-D4": -20.0, "LC-ωPBE-D3(BJ)": -23.0, "ωB97M-V in C-PCM": -19.8}, "log10_of_the_dilute_rate_constant_from_the_separate_reactants_by_ωB97M-V_L_per_mol_s": -20.1}, {"celsius": 80, "barrier_by_ωB97M-V_kJ_per_mol": 199.3, "log10_of_the_rate_per_second_with_1_mol_per_L_of_etchant": {"ωB97M-V": -16.6, "PBE0-D3(BJ)": -16.9, "r²SCAN-D4": -16.4, "LC-ωPBE-D3(BJ)": -19.0, "ωB97M-V in C-PCM": -16.4}}], "another_path": {"mechanism": "direct: no adduct of the new group was found to lie on the path", "points": ["the reactants' complex", {"point": "saddle 2", "what": "Between the two ends of its descents, Ge2–F5 forms, Ge2–Si4 breaks, H20 moves from F6 to O9 and H25 moves from O9 to Si4.", "unstable_mode_per_cm": "1147i", "that_mode_mostly_changes": ["O9–H25", "Si4–H25"], "free_energy_at_25_C_kJ_per_mol": {"PBE0-D3(BJ)": 194.7, "r²SCAN-D4": 181.8, "LC-ωPBE-D3(BJ)": 205.9, "ωB97M-V in C-PCM": 200.3}, "energy_without_thermal_terms_by_ωB97M-V_kJ_per_mol": 137.4, "centre": "Ge2", "centre's_charge": 0.54, "centre's_neighbours": [{"atoms": "Ge2–Si4", "group": "SiH₃, which leaves", "length_ang": 3.312, "bond_order": 0.12, "charge": -0.03}, {"atoms": "Ge2–Ge1", "group": "GeH₃", "length_ang": 2.445, "bond_order": 0.96, "charge": 0.28, "angle_from_the_leaving_atom": 90}, {"atoms": "Ge2–Ge3", "group": "GeH₃", "length_ang": 2.443, "bond_order": 0.96, "charge": 0.29, "angle_from_the_leaving_atom": 90}, {"atoms": "Ge2–F5", "group": "F", "length_ang": 1.88, "bond_order": 0.5, "charge": -0.61, "hydrogen_bonds_accepted": 1, "angle_from_the_leaving_atom": 160}, {"atoms": "Ge2–H13", "group": "H", "length_ang": 1.545, "bond_order": 0.93, "charge": -0.08, "angle_from_the_leaving_atom": 63}], "other_changing_bonds": [{"atoms": "Si4–H25", "length_ang": 1.91, "bond_order": 0.47}, {"atoms": "F6–H20", "length_ang": 1.257, "bond_order": 0.31}, {"atoms": "O9–H20", "length_ang": 1.113, "bond_order": 0.53}, {"atoms": "O9–H25", "length_ang": 1.193, "bond_order": 0.43}]}, "the products' complex"], "barrier_at_25_C_kJ_per_mol": {"PBE0-D3(BJ)": 194.7, "r²SCAN-D4": 181.8, "LC-ωPBE-D3(BJ)": 205.9, "ωB97M-V in C-PCM": 200.3}}, "net_reaction": {"about": "That bond's reaction with the neutral reagent, between separate molecules in the continuum with no explicit water, each at 1 mol/L but for water, which is pure. Against eight measured equilibria, ωB97M-V's net reactions are 28 kJ/mol (109%) too favourable for the four in which HF replaces a borate's OH, and 6 (47%) off on average for the rest. Against the NBS tables (Wagman et al., J. Phys. Chem. Ref. Data 11, Suppl. 2, 1982), ωB97M-V in SMD hydrates a lone HF 14 kJ/mol (43%) too weakly, and a water 4 kJ/mol (16%) too strongly, which by itself makes the side with HF too high.", "smiles": "F + [SiH3][GeH]([GeH3])[GeH3] >> [F][GeH]([GeH3])[GeH3] + [SiH4]", "free_energy_at_25_C_kJ_per_mol": {"ωB97M-V": -32.9, "PBE0-D3(BJ)": -14.2, "r²SCAN-D4": -28.6, "LC-ωPBE-D3(BJ)": -21.5, "CCSD(T)": -19.7, "ωB97M-V in C-PCM": -27.2}, "energy_without_thermal_terms_by_ωB97M-V_kJ_per_mol": -21.4}, "starts_in_the_search": 8487, "series": ["GeH–SiH₃, with SiH₃ or GeH₃ on the centre, in which what changes is the number of GeH₃ groups on the centre", "GeH(GeH₃)₂–SiH₃ with each etchant"], "structures_ang": {"the separate cluster": ["Si -0.802 1.005 1.896", "Ge -0.627 -0.116 -0.207", "Ge 0.534 1.290 -1.828", "Ge 0.560 -2.231 0.048", "H -1.515 0.162 2.893", "H -1.540 2.289 1.757", "H 0.556 1.301 2.423", "H -2.052 -0.408 -0.736", "H 0.637 0.581 -3.195", "H 1.963 1.597 -1.334", "H -0.204 2.631 -2.033", "H -0.168 -3.163 1.040", "H 0.675 -2.961 -1.307", "H 1.985 -1.978 0.582"], "the reactants' complex": ["Ge 3.368 -0.323 -0.565", "Ge 1.928 -0.137 1.394", "Ge 1.250 2.187 1.701", "Si 0.070 -1.632 1.238", "F -2.891 -2.139 -2.172", "F -1.185 -0.944 -3.110", "O -2.250 1.352 0.329", "O -3.799 -0.976 0.128", "O -0.392 1.127 -1.670", "H 4.637 0.541 -0.399", "H 3.805 -1.783 -0.810", "H 2.616 0.169 -1.820", "H 2.756 -0.546 2.639", "H 1.002 2.879 0.346", "H 2.352 2.971 2.446", "H -0.049 2.279 2.532", "H -0.972 -1.288 2.241", "H 0.525 -3.025 1.499", "H -0.535 -1.587 -0.114", "H -2.053 -1.557 -2.634", "H -1.793 1.452 1.178", "H -1.528 1.277 -0.345", "H -3.246 -0.169 0.225", "H -3.471 -1.402 -0.693", "H 0.506 0.937 -1.358", "H -0.652 0.337 -2.207"], "held point 1": ["Ge -0.176 0.809 2.050", "Ge -1.889 -0.783 1.348", "Ge -3.004 -0.649 -0.821", "Si 0.882 -3.014 -0.266", "F -3.266 -0.364 2.496", "F -0.607 1.660 -1.270", "O 0.933 -0.071 -1.767", "O 3.130 1.326 -0.942", "O 1.336 3.357 -0.384", "H -0.681 2.245 1.826", "H 1.143 0.591 1.298", "H 0.062 0.600 3.561", "H -1.588 -2.233 1.788", "H -4.161 -1.671 -0.820", "H -3.593 0.762 -1.008", "H -2.047 -0.976 -1.976", "H 1.976 -3.880 -0.892", "H -0.240 -4.045 -0.344", "H 1.263 -3.256 1.192", "H 0.051 0.840 -1.480", "H 0.828 -0.939 -1.243", "H 1.800 0.319 -1.478", "H 3.488 0.969 -0.115", "H 2.580 2.101 -0.668", "H 0.557 2.824 -0.658", "H 1.222 3.478 0.571"], "intermediate 1": ["Ge -1.196 1.689 0.715", "Ge 1.123 1.422 -0.008", "Ge 2.147 -0.570 -0.985", "Si -0.847 0.910 -3.006", "F 1.922 1.337 1.706", "F -1.143 0.021 4.361", "O 0.656 -0.744 2.921", "O -1.969 -1.649 -1.130", "O -0.325 -2.319 0.960", "H -1.150 2.453 2.056", "H -1.983 2.525 -0.310", "H -1.895 0.341 0.934", "H 1.766 2.743 -0.482", "H 1.133 -1.387 -1.798", "H 2.727 -1.437 0.149", "H 3.296 -0.122 -1.911", "H 0.057 0.628 -4.205", "H 0.262 1.593 -2.172", "H -1.438 2.218 -3.529", "H -0.400 -0.284 3.745", "H 0.296 -1.261 2.151", "H 1.157 0.008 2.536", "H -1.695 -0.876 -1.709", "H -2.020 -2.399 -1.742", "H 0.407 -2.810 0.558", "H -0.887 -2.030 0.196"], "saddle 1": ["Ge 0.595 -2.794 -0.350", "Ge -0.617 -1.245 -1.796", "Ge 0.605 0.641 -2.751", "Si -1.607 3.074 -0.379", "F -0.862 -2.290 -3.312", "F -1.537 -0.576 2.392", "O 2.003 0.343 1.450", "O -0.493 0.278 0.457", "O 0.816 -0.992 3.533", "H 0.681 -4.165 -1.055", "H 2.026 -2.277 -0.109", "H -0.111 -2.972 1.005", "H -2.095 -0.999 -1.438", "H 1.399 0.122 -3.969", "H 1.593 1.223 -1.726", "H -0.352 1.751 -3.224", "H -2.332 3.969 0.616", "H -2.620 3.117 -1.511", "H -0.612 4.087 -0.920", "H -1.030 -0.128 1.377", "H 2.533 -0.298 0.951", "H 1.700 -0.149 2.254", "H -0.888 1.282 0.190", "H 0.463 0.387 0.727", "H 0.850 -0.533 4.386", "H -0.108 -0.857 3.200"], "the products' complex": ["Ge -2.309 -1.553 0.543", "Ge -0.516 -1.602 -1.102", "Ge 0.663 0.401 -1.834", "Si -2.491 2.520 -0.355", "F -1.645 -1.753 -2.647", "F 0.794 -1.534 0.667", "O 3.436 1.038 1.295", "O 3.376 -1.586 0.238", "O 0.767 0.640 2.138", "H -3.695 -1.504 -0.136", "H -2.250 -2.814 1.432", "H -2.180 -0.321 1.460", "H 0.173 -2.956 -1.360", "H 0.074 0.928 -3.161", "H 2.161 0.104 -2.053", "H 0.550 1.523 -0.783", "H -3.886 2.765 0.091", "H -2.048 3.642 -1.220", "H -1.605 2.431 0.830", "H -2.434 1.253 -1.121", "H 3.538 0.142 0.906", "H 2.511 1.027 1.626", "H 3.760 -2.234 0.847", "H 2.395 -1.632 0.397", "H 0.147 1.257 1.721", "H 0.715 -0.182 1.583"], "saddle 2": ["Ge 2.084 -0.155 -0.511", "Ge 0.115 1.292 -0.601", "Ge -2.011 1.072 0.583", "Si -1.092 -0.540 -3.082", "F 0.774 2.781 0.339", "F -0.792 -1.748 1.669", "O 1.124 -0.610 3.009", "O 1.241 2.159 3.000", "O -0.822 -2.350 -0.622", "H 2.593 -0.370 -1.950", "H 3.170 0.584 0.298", "H 1.814 -1.519 0.135", "H -0.033 1.982 -1.975", "H -1.769 1.073 2.101", "H -2.818 2.340 0.219", "H -2.818 -0.162 0.160", "H -1.670 -1.625 -3.963", "H -2.122 0.549 -3.240", "H 0.042 -0.035 -3.936", "H -0.794 -2.031 0.444", "H 0.404 -1.037 2.469", "H 1.949 -0.946 2.629", "H 1.088 2.429 2.074", "H 1.182 1.176 2.980", "H -0.844 -1.479 -1.438", "H 0.006 -2.829 -0.794"]}, "run_times": ["search by a learned potential (OrbMol-v2) plus a model of solvation (26 atoms): 664 s on 32 vCPUs (AMD EPYC).", "convergence of saddles, with the descents to their ends, by B3LYP-D4 in C-PCM water, in PySCF, 3 runs (26 atoms): 856 to 1,100 s each on 8 vCPUs (AMD EPYC, Intel Xeon).", "relaxation of the lowest candidates by B3LYP-D4 in C-PCM water, in PySCF, 3 runs (26 atoms): 684 to 826 s each on 8 vCPUs (AMD EPYC, Intel Xeon).", "vibrations by B3LYP-D4 in C-PCM water, in PySCF, 6 runs (26 atoms): 497 to 687 s each on 32 vCPUs (AMD EPYC).", "search by a learned potential (OrbMol-v2) plus a model of solvation, 3 runs (11 to 14 atoms): 20 to 333 s each on 16 vCPUs (AMD EPYC).", "relaxation of the lowest candidates by B3LYP-D4 in C-PCM water, in PySCF, 5 runs (2 to 14 atoms): 12 to 118 s each on 4 vCPUs (AMD EPYC).", "vibrations by B3LYP-D4 in C-PCM water, in PySCF (14 atoms): 206 s on 16 vCPUs (AMD EPYC).", "vibrations by B3LYP-D4 in C-PCM water, in PySCF, 4 runs (2 to 12 atoms): 7 to 311 s each on 4 vCPUs (AMD EPYC).", "search by a learned potential (OrbMol-v2) plus a model of solvation, 2 runs (2 to 5 atoms): 11 to 16 s each on 4 vCPUs (AMD EPYC).", "def2-TZVPD single points in PySCF, in four functionals in SMD water, and in ωB97M-V also in C-PCM and a vacuum, 11 runs (2 to 26 atoms): 11 to 1,578 s each on 4 vCPUs (AMD EPYC, Intel Xeon)."]}